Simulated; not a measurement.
{"formula": "Nd4Si2O7Se3", "space_group": "I4_1/amd", "property": "refractive index and optical absorption", "method": {"name": "r²SCAN by independent particles, moved to HSE06's gap, without excitons, local fields, phonons or spin–orbit coupling", "program": "our DFT code", "known_error": "We have no test with 4f electrons held in the core, and in our tests on 54 other crystals with direct gaps over 1.2 eV, it missed the refractive index measured below the gap by 3% on average."}, "notes": ["The 4f electrons of Nd are held in the core, so every transition from or to them is missing, and the real crystal can absorb light below these onsets.", "The onsets share the error of HSE06's gap. In our tests on six semiconductors with 4f electrons in the core, HSE06's gap was narrower than the measured one, mostly an edge of absorption, by 0.35 eV on average and by up to 0.6.", "The remaining notes are on the crystal's structure and ground state.", "Nd is calculated as trivalent, with its 4f electrons held in the core, so their moment and levels are left out. Its PAW file is pslibrary's, regenerated with an added f projector that was set by agreement with VASP.", "The gap in r²SCAN is usually too narrow, but the 4f levels that are left out, above all Pr's and Tb's, can really lie inside a wide gap, and make the real one narrower still."], "structure": {"origin_choice": 2, "cell": {"a": 12.124, "c": 14.471}, "sites": [["Nd", "16g", 0.1723, 0.4223, 0.875], ["Nd", "16h", 0, 0.0098, 0.334], ["Si", "16h", 0, 0.1258, 0.0938], ["O", "8e", 0, 0.25, 0.1393], ["O", "16h", 0, 0.0242, 0.1695], ["O", "32i", 0.1177, 0.1093, 0.0412], ["Se", "4a", 0, 0.75, 0.125], ["Se", "4b", 0, 0.25, 0.375], ["Se", "16f", 0.3535, 0, 0]], "relaxed_in": "r²SCAN", "starting_structure": "a calculated one from the Materials Project"}, "values": {"refractive_index_at_long_wavelengths": 2.27, "electronic_permittivity": 5.17, "refractive_index_at_589_nm": 2.38, "refractive_index_at_589_nm_by_polarisation": {"across c": 2.38, "along c": 2.37}, "birefringence_at_long_wavelengths": 0.012, "birefringence_at_589_nm": 0.012, "abbe_number": 16, "onset_of_direct_absorption_at_1_per_μm_eV": 3.39, "onset_above_band_gap_eV": 0.13, "onset_of_direct_absorption_at_10_per_μm_eV": 3.74, "direct_absorption_at_589_nm_per_μm": 0, "efficiency_of_an_ideal_solar_cell_0.5_μm_thick_by_direct_absorption_percent": 1.7}, "ground_state": {"method": "r²SCAN", "program": "our DFT code", "energy_above_hull_meV_per_atom": 0, "magnetic_order_without_4f_moments": "none"}, "notes_on_the_results": {"notes": ["Every transition is moved up by 0.39 eV, which makes the least direct gap 3.26 eV, as in HSE06. That is also its band gap.", "The transition across r²SCAN's least direct gap, at Γ, is forbidden or nearly so: its Kane energy 2|p|²/m is under 0.01 eV. The first transition at that point whose mean Kane energy is 1 eV or more lies 0.54 eV higher.", "Some polarisation reaches 1 per μm at 3.36 eV, and at 3.49 eV all of them do, a spread of 0.12 eV. By axis, it is first reached at 3.49 eV across c and 3.36 eV along c.", "Up to 10 eV, the mean ε₂, smoothed by 0.1 eV, has a peak of 6.9 at 5.8 eV."]}, "run_times": {"this_property": ["Our DFT code, HSE06 single point with band energies (64 atoms, 2×2×2 k-mesh, bands at 2 k-points): 7.1 min on 32 vCPUs (AMD EPYC).", "Our DFT code, r²SCAN single point with independent-particle optics (64 atoms, 16 k-points, 578 bands, k·p interpolation between the k-points): 2.1 min on 16 vCPUs (AMD EPYC).", "Our DFT code, r²SCAN single point with independent-particle optics (64 atoms, 16 k-points, 1 k-point for the optics, 186 empty bands): 50 s on 16 vCPUs (AMD EPYC).", "Together these used 4.6 vCPU-hours."]}}